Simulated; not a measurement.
{"material": "amorphous SiO₂/largely crystalline HfO₂ with an oxide layer of 50% C and 50% Dy", "family": "dipole layers between amorphous silica and largely crystalline hafnia", "design": {"dopant": "Dy", "codopant": "C", "share": 50}, "added_cations_1e14_per_cm2": {"C": 3.63, "Dy": 3.63}, "method": "Learned potentials made this structure. NEP89 quenched the two films, and PET-MAD relaxed them, and then, with every mass set to 25 u, melted the middle of the stack at 5000 K, held it at 3200 K for 4.5 ps, cooled it to 1400 K in 9 ps and then to 100 K, and relaxed it. r²SCAN in our DFT code at 500 eV (PAW, Γ point, dipole correction) then relaxed it for up to 12 steps, towards 0.12 eV/Å. Atoms tagged 0 stayed where the potentials put them, and those tagged 2 moved as one body. The undoped stacks' and crystalline oxides' values were calculated beforehand in our DFT code, with the same PAW files. A threshold shift is the vacuum step of a blank, which is the same stack with a layer of HfO₂, less this stack's. The learned potential is poor for open 4f shells, so it melted Y in place of Dy, and only the DFT relaxation tells the two apart. There Dy is trivalent, with its 4f electrons held in the core, so their levels are left out of the gap. In trials with C alone, no chain of bonds joined the silica to the hafnia in 12 of 16 cells. The shift of such a cell is that of two separate faces with the oxide between them, and not of a bonded gate stack. About half of the carbon was free CO₂.", "check_against_measurements": "This method missed its check: for six elements, differences between mean shifts were 0.32 V off, where 0.25 was allowed and predicting no change gives 0.44. That supports a large change's direction, and not its size. The other quantities are unchecked. No measured shift was compared for C. Measured with Dy alone, in other stacks: about −0.25 V from a 1 nm cap, of which an unknown share reached the interface (Van Elshocht et al., Journal of Vacuum Science and Technology B 27, 209, 2009).", "limits": "There is no silicon channel, gate metal or fixed charge, and the layer was put at the interface by hand. The potentials have no explicit long-range electrostatics. PET-MAD's energies favour large dipoles more than r²SCAN's do, so it probably exaggerates differences between layers. The slab's free faces can set its gap. The melt's height is fixed by an assumed volume for each oxide, which the added thickness mostly repeats.", "note": "This is one small glass. Its step scatters from glass to glass by 0.6 to 1.2 V, depending on the layer, so only the mean of many is a prediction. A state's shares are as our DFT code divides it among the atoms, and another division would give other shares.", "caution": "Some of these results are doubtful; see the notes after them.", "zero_of_the_shifts": "The blank only adds HfO₂ to HfO₂, which should shift nothing, yet its vacuum step lies 0.26 ± 0.05 V from that of the stack with no layer, for an unknown cause. So the zero of these shifts is unsure by about that much, and those from the blank were mostly more negative than the measured ones.", "threshold_shift_of_all_cells_V": {"mean": -0.302, "standard_error": 0.087, "cells": 124, "mean_from_the_stack_with_no_layer": -0.033}, "r2SCAN": {"vacuum_step_hafnia_less_silica_eV": -1.62, "slab_gap_eV": 4.033, "highest_filled_state_shares": {"Si": 0.02, "O": 0.95, "Hf": 0.0, "C": 0.0, "Dy": 0.02}, "lowest_empty_state_shares": {"Si": 0.0, "O": 0.45, "Hf": 0.55, "C": 0.0, "Dy": 0.0}, "threshold_shift_V": -0.233, "largest_force_left_eV_per_angstrom": 0.073, "dopants": {"C": {"effective_coordination_number": 2.47, "oxygen_bond_angstrom": 1.221, "share_of_its_oxygens_on_Si": 0.0, "share_of_its_oxygens_on_Hf": 0.4}, "Dy": {"effective_coordination_number": 5.29, "oxygen_bond_angstrom": 2.265, "share_of_its_oxygens_on_Si": 0.26, "share_of_its_oxygens_on_Hf": 0.58}}, "Si_O_Si_bridges": 45, "oxygens_on_one_Si": 6, "O_O_bonds": 0}, "structure_from_the_learned_potentials": {"cell_angstrom": [10.5, 10.5, 30.0], "elements": "Si Si Si O O O O O Si O O O O O O O O O Si O Si O O O Si O O O O O Si O Si O O Si Si O Si Si Si O O O Si O O O Si O O Si O Si Si O O O O O O O O Si O O O Si Si O Si Si Hf O O Hf Hf O Hf O O O O O O Hf O Hf O Hf Hf O O Hf Hf O O O O Hf O O Hf O O O O Hf Hf Hf O Hf O O O O O Hf O O O O O Hf O Hf Hf O Hf O O O Hf O Hf O O O O O Hf O O O C O Dy O O O O C O Dy O O C C Dy O O O Dy O O O", "tags": "1010001100100101101101001010101101011000111101100110110100011001010110001221222122211212222212121222111211211122111121211121212211112222212111211111111111111111111111", "positions_angstrom": [[4.875, 8.569, 11.373], [5.356, 6.507, 6.015], [5.39, 1.896, 9.406], [4.18, 5.397, 5.854], [1.628, 4.806, 5.783], [1.114, 8.47, 7.949], [4.792, 3.049, 10.422], [4.885, 4.77, 12.724], [8.049, 5.33, 6.227], [6.78, 2.412, 8.68], [9.645, 9.934, 12.711], [6.089, 2.103, 6.163], [2.906, 4.525, 8.078], [2.689, 3.582, 12.163], [0.042, 10.028, 6.151], [9.782, 2.005, 13.142], [4.577, 7.358, 12.375], [6.75, 5.894, 5.422], [2.82, 5.634, 9.257], [5.883, 9.505, 12.232], [1.043, 8.726, 6.357], [5.481, 8.027, 9.954], [2.514, 9.02, 5.798], [9.442, 9.755, 8.483], [0.705, 1.648, 9.66], [4.476, 9.098, 7.701], [3.491, 9.29, 10.939], [7.927, 3.803, 6.735], [1.722, 10.026, 12.662], [8.487, 1.21, 6.932], [0.323, 4.623, 10.41], [2.027, 0.849, 10.214], [0.017, 8.71, 9.107], [0.343, 4.757, 12.022], [3.513, 2.834, 6.142], [0.452, 9.508, 13.557], [9.33, 0.912, 12.067], [0.571, 7.324, 5.697], [4.574, 1.642, 6.515], [4.758, 7.742, 8.535], [4.097, 4.074, 11.45], [10.01, 1.15, 10.611], [5.573, 0.743, 10.505], [5.894, 1.467, 13.311], [0.358, 5.767, 6.136], [0.904, 3.227, 9.866], [0.845, 9.053, 10.436], [5.62, 6.753, 7.598], [9.351, 6.058, 8.661], [1.372, 5.765, 9.94], [9.329, 4.91, 9.817], [4.083, 9.208, 6.121], [3.812, 5.322, 10.478], [1.671, 4.604, 12.952], [9.804, 0.37, 7.355], [9.595, 7.434, 9.442], [4.896, 7.964, 5.396], [0.142, 5.61, 7.756], [4.504, 1.344, 8.119], [7.785, 0.86, 11.699], [2.557, 5.953, 13.305], [0.369, 1.413, 8.059], [4.37, 0.25, 5.697], [4.21, 6.156, 13.351], [9.456, 5.36, 5.4], [0.363, 7.992, 14.034], [3.315, 7.041, 8.702], [2.041, 9.949, 11.065], [6.237, 0.592, 12.01], [8.207, 6.273, 7.548], [3.06, 4.377, 6.455], [7.349, 2.369, 7.144], [1.042, 9.434, 16.676], [9.868, 5.122, 24.548], [6.371, 7.929, 24.603], [7.722, 4.805, 20.448], [1.121, 9.08, 24.172], [9.87, 10.372, 24.549], [8.119, 3.83, 24.177], [0.252, 8.545, 19.964], [1.12, 7.61, 22.782], [1.118, 5.086, 22.59], [2.868, 5.122, 24.543], [2.144, 3.837, 20.298], [3.393, 5.341, 17.125], [2.87, 1.247, 23.073], [1.022, 4.326, 14.406], [8.122, 9.079, 24.176], [6.367, 2.68, 24.604], [6.369, 1.243, 23.079], [1.119, 3.83, 24.171], [8.117, 2.359, 22.79], [2.171, 2.947, 16.571], [2.87, 6.496, 23.073], [5.101, 6.975, 19.846], [4.628, 10.336, 22.591], [3.338, 6.462, 20.913], [2.871, 7.932, 24.599], [4.625, 5.087, 22.592], [4.62, 3.83, 24.174], [10.309, 1.456, 20.886], [1.261, 6.078, 18.698], [1.039, 10.432, 20.282], [8.12, 7.609, 22.787], [4.386, 3.03, 15.968], [2.286, 7.96, 16.154], [8.119, 5.083, 22.593], [2.052, 7.516, 19.886], [4.522, 10.391, 20.347], [8.84, 3.782, 17.582], [4.622, 7.611, 22.785], [9.867, 1.244, 23.076], [3.486, 7.766, 18.593], [9.89, 5.31, 16.785], [2.945, 1.341, 20.909], [6.609, 6.454, 21.015], [8.119, 10.334, 22.594], [4.142, 7.278, 16.665], [6.369, 5.12, 24.551], [8.585, 3.192, 19.651], [3.862, 3.119, 18.627], [1.206, 0.045, 18.291], [1.118, 10.336, 22.589], [5.197, 4.338, 17.682], [9.873, 7.932, 24.6], [4.216, 3.093, 20.616], [4.623, 9.08, 24.174], [1.117, 2.359, 22.782], [0.129, 3.472, 20.509], [2.832, 1.919, 14.774], [5.604, 1.585, 20.682], [9.746, 5.385, 20.689], [6.371, 6.494, 23.077], [4.62, 2.361, 22.784], [9.869, 6.495, 23.075], [6.37, 10.37, 24.552], [2.871, 10.373, 24.542], [7.529, 4.1, 14.015], [2.868, 2.682, 24.598], [2.735, 9.342, 20.576], [2.109, 4.202, 18.255], [6.852, 3.639, 16.901], [9.87, 2.682, 24.601], [7.998, 5.542, 18.646], [7.64, 9.019, 14.79], [4.457, 0.073, 18.287], [6.754, 2.05, 15.23], [10.153, 8.15, 16.913], [5.032, 9.164, 16.646], [7.743, 5.666, 12.324], [9.034, 2.409, 16.125], [5.144, 10.318, 17.23], [4.633, 6.493, 14.864], [9.706, 6.819, 18.588], [5.562, 6.384, 17.924], [0.28, 3.373, 18.515], [3.171, 2.623, 15.743], [7.623, 4.883, 13.153], [0.374, 2.248, 14.938], [7.78, 10.164, 14.944], [0.574, 10.423, 14.983], [5.911, 0.692, 16.747], [0.735, 6.425, 15.401], [5.646, 4.383, 19.786], [7.526, 7.881, 14.665], [5.632, 8.804, 20.126]]}, "structure_after_r2SCAN": {"cell_angstrom": [10.5, 10.5, 30.0], "elements": "Si Si Si O O O O O Si O O O O O O O O O Si O Si O O O Si O O O O O Si O Si O O Si Si O Si Si Si O O O Si O O O Si O O Si O Si Si O O O O O O O O Si O O O Si Si O Si Si Hf O O Hf Hf O Hf O O O O O O Hf O Hf O Hf Hf O O Hf Hf O O O O Hf O O Hf O O O O Hf Hf Hf O Hf O O O O O Hf O O O O O Hf O Hf Hf O Hf O O O Hf O Hf O O O O O Hf O O O C O Dy O O O O C O Dy O O C C Dy O O O Dy O O O", "tags": "1010001100100101101101001010101101011000111101100110110100011001010110001221222122211212222212121222111211211122111121211121212211112222212111211111111111111111111111", "positions_angstrom": [[4.869, 8.476, 11.37], [5.356, 6.507, 6.015], [5.419, 1.832, 9.384], [4.18, 5.397, 5.854], [1.628, 4.806, 5.783], [1.114, 8.47, 7.949], [4.823, 2.954, 10.4], [4.902, 4.65, 12.646], [8.049, 5.33, 6.227], [6.78, 2.412, 8.68], [9.647, 9.803, 12.585], [6.089, 2.103, 6.163], [2.906, 4.525, 8.078], [2.709, 3.43, 12.081], [0.042, 10.028, 6.151], [9.863, 1.885, 13.035], [4.519, 7.276, 12.376], [6.75, 5.894, 5.422], [2.822, 5.628, 9.253], [5.917, 9.392, 12.192], [1.043, 8.726, 6.357], [5.486, 7.951, 9.958], [2.514, 9.02, 5.798], [9.442, 9.755, 8.483], [0.713, 1.623, 9.65], [4.476, 9.098, 7.701], [3.52, 9.255, 10.925], [7.927, 3.803, 6.735], [1.73, 9.948, 12.63], [8.487, 1.21, 6.932], [0.325, 4.601, 10.397], [2.035, 0.83, 10.212], [0.017, 8.71, 9.107], [0.365, 4.678, 12.012], [3.513, 2.834, 6.142], [0.441, 9.352, 13.439], [9.342, 0.804, 11.989], [0.571, 7.324, 5.697], [4.574, 1.642, 6.515], [4.758, 7.742, 8.535], [4.102, 3.969, 11.387], [9.989, 1.075, 10.531], [5.625, 0.63, 10.422], [5.778, 1.345, 13.211], [0.358, 5.767, 6.136], [0.896, 3.201, 9.86], [0.873, 9.026, 10.417], [5.62, 6.753, 7.598], [9.351, 6.058, 8.661], [1.377, 5.748, 9.947], [9.334, 4.904, 9.812], [4.083, 9.208, 6.121], [3.816, 5.244, 10.45], [1.699, 4.407, 12.903], [9.804, 0.37, 7.355], [9.597, 7.432, 9.443], [4.896, 7.964, 5.396], [0.142, 5.61, 7.756], [4.504, 1.344, 8.119], [7.78, 0.804, 11.715], [2.562, 5.765, 13.285], [0.369, 1.413, 8.059], [4.37, 0.25, 5.697], [4.21, 6.003, 13.289], [9.456, 5.36, 5.4], [0.38, 7.829, 13.898], [3.315, 7.041, 8.702], [2.071, 9.916, 11.038], [6.228, 0.483, 11.943], [8.207, 6.273, 7.548], [3.06, 4.377, 6.455], [7.349, 2.369, 7.144], [0.975, 9.066, 16.479], [9.697, 4.52, 24.339], [6.2, 7.327, 24.395], [7.627, 4.351, 20.246], [0.95, 8.478, 23.964], [9.699, 9.77, 24.34], [7.948, 3.228, 23.968], [0.102, 8.092, 19.741], [0.949, 7.008, 22.573], [0.947, 4.484, 22.381], [2.698, 4.52, 24.335], [2.015, 3.341, 20.125], [3.326, 4.917, 16.995], [2.699, 0.644, 22.865], [1.072, 4.058, 14.346], [7.951, 8.477, 23.968], [6.196, 2.078, 24.396], [6.198, 0.641, 22.87], [0.948, 3.228, 23.963], [7.946, 1.757, 22.582], [2.142, 2.525, 16.429], [2.7, 5.894, 22.865], [4.926, 6.547, 19.734], [4.457, 9.734, 22.382], [3.146, 5.917, 20.725], [2.7, 7.33, 24.39], [4.454, 4.484, 22.383], [4.449, 3.228, 23.966], [10.164, 0.964, 20.664], [1.115, 5.655, 18.476], [0.917, 9.969, 20.084], [7.949, 7.007, 22.579], [4.357, 2.631, 15.846], [2.233, 7.58, 16.026], [7.948, 4.481, 22.385], [1.872, 7.027, 19.739], [4.36, 9.882, 20.133], [8.764, 3.404, 17.404], [4.451, 7.008, 22.577], [9.696, 0.642, 22.868], [3.343, 7.322, 18.486], [9.786, 4.936, 16.562], [2.778, 0.818, 20.699], [6.427, 5.91, 20.832], [7.948, 9.732, 22.386], [4.064, 6.869, 16.585], [6.198, 4.518, 24.342], [8.502, 2.752, 19.466], [3.748, 2.679, 18.473], [1.131, -0.377, 18.108], [0.947, 9.733, 22.381], [5.11, 3.895, 17.562], [9.702, 7.33, 24.391], [4.111, 2.592, 20.445], [4.452, 8.478, 23.966], [0.946, 1.757, 22.574], [0.01, 3.0, 20.347], [2.809, 1.606, 14.572], [5.455, 1.042, 20.504], [9.64, 4.953, 20.562], [6.2, 5.892, 22.869], [4.449, 1.759, 22.576], [9.698, 5.893, 22.867], [6.199, 9.768, 24.344], [2.7, 9.771, 24.334], [7.446, 3.766, 13.955], [2.697, 2.08, 24.389], [2.585, 8.833, 20.411], [2.011, 3.776, 18.096], [6.776, 3.254, 16.768], [9.699, 2.08, 24.393], [7.921, 5.122, 18.464], [7.583, 8.78, 14.536], [4.334, -0.366, 18.091], [6.678, 1.695, 15.147], [10.078, 7.775, 16.673], [5.051, 8.707, 16.536], [7.747, 5.361, 12.3], [8.932, 2.033, 15.958], [5.092, 9.881, 17.077], [4.687, 6.218, 14.801], [9.577, 6.46, 18.34], [5.458, 5.947, 17.864], [0.176, 2.97, 18.326], [3.144, 2.242, 15.582], [7.578, 4.558, 13.107], [0.346, 1.999, 14.88], [7.689, 9.933, 14.684], [0.509, 10.207, 14.896], [5.851, 0.268, 16.609], [0.636, 6.154, 15.217], [5.594, 3.798, 19.634], [7.514, 7.636, 14.422], [5.539, 8.345, 19.977]]}, "notes_on_the_results": {"known_limit": "Where our DFT code holds a lanthanide's 4f shell in the core, it uses pslibrary's PAW files with an added f projector. That projector was set by agreement with VASP, so a repeat in VASP isn't wholly independent. "}, "run_times": ["melt and quench of 2 cells with the learned potential PET-MAD, 64 runs (166 atoms): 3,417 to 6,874 s each on 4 vCPUs (AMD EPYC, Intel Xeon).", "r²SCAN relaxation in our DFT code, 124 runs (166 atoms): 164 to 922 s each on 16 vCPUs (AMD EPYC, Intel Xeon).", "HSE06 single point in our DFT code, 4 runs (166 atoms): 474 to 797 s each on 16 vCPUs (AMD EPYC, Intel Xeon)."]}